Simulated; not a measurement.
{"formula": "K2PaCl4F2", "space_group": "C2/m", "property": "Bader charges", "method": {"name": "r²SCAN+rVV10, with Bader's analysis of the density", "program": "our DFT code", "known_error": "In our tests on over 100 crystals, our DFT code's and VASP's mean charges of an element differed by 0.01 e in the median, and by about 0.3 e at most, in perchlorates, where our DFT code's match a calculation with all the electrons."}, "notes": ["A Bader charge is not an oxidation state: in a salt it's usually smaller, and in an alloy it also counts how the atoms share the space.", "Our own script averages the atoms' charges, and gives any maximum of the density on a bond between two like atoms of a non-metal or metalloid to those atoms.", "The values leave out spin–orbit coupling.", "The remaining notes are on the crystal's structure and ground state.", "Few compounds of Pa have been made, so a missing competing phase is likelier than usual.", "A partly filled 5f shell has several states in r²SCAN, and a calculation can end in one that is up to 0.1 eV per atom above the lowest, with another gap and another ranking of the magnetic orders.", "r²SCAN puts the filled 5f levels of protactinium too high and the empty ones too low, so the real gap may be much wider than r²SCAN's, as it was by 1.5 to 2 eV in our tests of three dioxides.", "With spin–orbit coupling a gap in r²SCAN+rVV10 is usually too narrow, so it needn't be nearer the real one than the gap without.", "r²SCAN+rVV10 can choose the wrong magnetic order, or give one to a crystal that really has none."], "caution": "The crystal's structure or ground state is in some doubt; see the notes after the results.", "structure": {"cell": {"a": 11.266, "b": 7.495, "c": 5.392, "beta": 99.83}, "sites": [["K", "4i", 0.3339, 0, 0.6827], ["Pa", "2a", 0, 0, 0], ["Cl", "8j", 0.1097, 0.2634, 0.7868], ["F", "4i", 0.146, 0, 0.3034]], "relaxed_in": "r²SCAN+rVV10", "starting_structure": "a calculated one from the Alexandria database"}, "values": {"mean_charges_e": {"K": 0.89, "Pa": 2.64, "Cl": -0.73, "F": -0.74}, "mean_basin_volumes_Å3": {"K": 21.4, "Pa": 19.1, "Cl": 32.1, "F": 17.1}}, "ground_state": {"method": "r²SCAN+rVV10", "program": "our DFT code", "energy_above_hull_meV_per_atom": 31, "magnetic_order": "ferromagnetic", "kind_of_order_is_decided_in_this_method": false}, "notes_on_the_results": {"notes": ["The remaining notes are on the crystal's structure and ground state.", "The ground state's moments on protactinium are the spins alone, without the orbital moments that spin–orbit coupling brings. The real moments on protactinium, and their order, may be quite different, or they may vanish.", "The magnetic order is undecided, since the lowest states are too close to rank with confidence.", "The gap depends on the order: in r²SCAN+rVV10 and on the same k-points, another state, with opposed spins and no net moment, has a gap that is 0.06 eV wider."]}, "run_times": {"this_property": ["Our DFT code, r²SCAN+rVV10 single point with Bader charges (9 atoms, 252 k-points, spin-polarised): 72 s on 16 vCPUs (Intel Xeon)."]}}